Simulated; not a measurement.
{"formula": "CrHfTiO6", "space_group": "P4_2nm", "property": "band gap", "method": {"name": "HSE06, without phonons or spin–orbit coupling, but for the values that name the coupling", "program": "dft", "known_error": "In our tests on 44 magnetic insulators of 3d metals, HSE06 missed the measured gap, mostly an edge of absorption, by 0.7 eV on average, and was usually too wide."}, "notes": ["The least direct gap is taken within one spin.", "HSE06's band edges were sought on its k-mesh, at points where the ground state's bands lie at or near their edges, and where its own levels pointed to a narrower gap. So a place that symmetry doesn't fix is usually taken from those bands, and is only rough.", "HSE06 can hold up moments and open a false gap in a compound that is really a metal, as many with one d electron or a mixed valence are.", "That is with the moments along c, and is only an estimate, since a magnet's band edges may be other states in the two methods.", "Coordinates of k are in the reciprocal axes of the conventional cell.", "The remaining notes are on the crystal's structure and ground state.", "r²SCAN+U can choose the wrong magnetic order, or give one to a crystal that really has none."], "structure": {"cell": {"a": 4.616, "c": 9.126}, "sites": [["Cr", "2a", 0, 0, 0], ["Hf", "2a", 0, 0, 0.3308], ["Ti", "2a", 0, 0, 0.6694], ["O", "4c", 0.1859, 0.1859, 0.8353], ["O", "4c", 0.2013, 0.2013, 0.1562], ["O", "4c", 0.2083, 0.2083, 0.506]], "relaxed_in": "r²SCAN+U (U = 1 eV on Cr and 1.4 eV on Ti)", "starting_structure": "a calculated one from the Alexandria database"}, "values": {"band_gap_eV": 1.72, "gap_type": "indirect", "valence_top_at": "Γ", "conduction_bottom_at": "near k = (0.15, 0.15, 0)", "least_direct_gap_eV": 1.76, "least_direct_gap_at": "Γ", "band_gap_with_spin_orbit_eV": 1.72, "sizes_of_the_largest_moments_within_atomic_spheres_μB": {"Cr": 1.74}}, "ground_state": {"method": "r²SCAN+U", "program": "dft", "energy_above_hull_meV_per_atom": 90, "band_gap_eV": 0.46, "band_gap_with_spin_orbit_eV": 0.46, "magnetic_order": "ferromagnetic"}, "notes_on_the_results": {"notes": ["At their nearest, the two edges' k-points lie 0.30 Å⁻¹ apart.", "Both edges belong to the majority spin.", "Spin–orbit coupling doesn't change the gap in r²SCAN+U on this structure, and so is taken not to change HSE06's."]}, "run_times": {"this_property": ["HSE06 single point with band energies (18 atoms, 75 k-points, bands at 5 k-points, spin-polarised): 86 s on 16 vCPUs (AMD EPYC)."]}}